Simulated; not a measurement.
{"formula": "SrPtIn", "space_group": "Pnma", "property": "orbital make-up of the electronic states", "method": {"name": "r²SCAN, with Löwdin's projections of the states", "program": "our DFT code", "known_error": "In our tests on 61 crystals, our DFT code and VASP agreed within 0.05 eV on a centre and 1 point on a share nine times in ten, but another choice of orbitals often changes a share by 10 to 60% of itself, and typically moves a centre by 0.1 eV, or by 0.3 for an early metal's d and 0.7 for a metal's p."}, "notes": ["Our DFT code projects the states on free atoms' orbitals, made orthogonal by Löwdin's method, and our own script averages over energy, so counts and shares are approximate.", "A shell's centre is the mean energy of the middle 80% of its filled states, over all its element's atoms, and its marks are the means around their 10% and 90% points. Its count includes its share of the bonds, so a formally empty shell has one too.", "Energies are from the Fermi level, and states are counted down to −12 eV, or −17 for In 5s and In 5p. A shell may have gaps between its marks, so its centre is a mean and needn't be a level. Weight in a distant band can pull a mark far out, and the centre too.", "Densities of states are of both spins, and are converged to about 5%, except beside narrow peaks and in dips. Those at the Fermi level are averaged over about 0.1 eV, so beside a steep edge they take in its tail.", "The rest of the states lies in shells that aren't named, such as most elements' outer s, or in no orbital, as between the atoms. Most metals' empty p shells aren't projected on, so their neighbours' counts and shares take in part of that weight.", "The empty d shell of Sr is projected on for the shares, and not for the counts.", "The d shell of Sr is wide enough to take in part of the neighbours' states, so its weight at the Fermi level can be too high.", "These states are calculated without spin–orbit coupling, which would split In 5p and Pt 5d."], "values": {"filled_shells": {"Pt 5d": {"electrons_per_atom": 9.3, "centre_eV": -2.95, "lower_mark_eV": -3.8, "upper_mark_eV": -2.2}, "In 5s": {"electrons_per_atom": 1.4, "centre_eV": -5.56, "lower_mark_eV": -7.6, "upper_mark_eV": -1.4}, "In 5p": {"electrons_per_atom": 2.3, "centre_eV": -2.58, "lower_mark_eV": -5.3, "upper_mark_eV": -0.2}}, "states_at_the_fermi_level_per_eV_per_atom": 0.48, "mean_states_per_eV_per_atom_in_ranges_from_the_fermi_level": {"−1.5 to 0 eV": 0.38, "−0.3 to 0 eV": 0.56, "0 to 0.3 eV": 0.45, "0 to 1.5 eV": 0.48}, "shares_at_the_fermi_level_percent": {"In 5p": 43, "Sr 4d": 25, "Pt 5d": 16, "In 5s": 4, "the rest": 12}, "states_at_the_fermi_level_per_eV_per_atom_of_its_element": {"Sr 4d": 0.36, "Pt 5d": 0.23, "In 5s": 0.059, "In 5p": 0.61}}, "structure": {"cell": {"a": 7.622, "b": 4.531, "c": 8.513}, "sites": [["Sr", "4c", 0.0304, 0.25, 0.1786], ["Pt", "4c", 0.2784, 0.25, 0.8795], ["In", "4c", 0.1463, 0.25, 0.5654]], "relaxed_in": "r²SCAN", "starting_structure": "a calculated one from the Materials Project"}, "ground_state": {"method": "r²SCAN", "program": "our DFT code", "energy_above_hull_meV_per_atom": 0, "magnetic_order": "none"}, "notes_on_the_results": {"notes": ["Within 1.5 eV of the Fermi level the density of states, per eV and atom and averaged over about 0.1 eV, is highest (0.60) at −0.25 eV. Within 1.5 eV of the Fermi level it is lowest (0.26) at −1.05 eV."]}, "run_times": {"this_property": ["Our DFT code, r²SCAN single point with density of states, 2 runs (12 atoms, 160 k-points, 1,080-point k-mesh for the density of states): 29 to 55 s each on 16 vCPUs.", "Of these, the runs added for the analysis of the shells used 7.7 vCPU-minutes.", "Of these, the runs added for the analysis of the Fermi level used 15 vCPU-minutes."]}}